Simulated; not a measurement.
{"formula": "YIr", "space_group": "Pm-3m", "property": "relaxed structure and ground state", "method": {"name": "r²SCAN+D3", "program": "dft", "in_general": "The crystal is relaxed with density functional theory in a plane-wave PAW code, using r²SCAN+D3, with spin. That is r²SCAN, a meta-GGA functional, with the D3(BJ) correction for dispersion forces. DFT starts from a learned potential's guess (PET-MAD or PET-OMat) where that lies near the starting structure, and from the starting structure too where the guess goes far. A few collinear magnetic orders are tried wherever a moment survives, and the relaxation keeps the starting symmetry unless such an order lowers it. All this is at 0 K, for perfectly ordered crystals, without zero-point energy, spin–orbit coupling or a Hubbard U. D3 adds an attraction between pairs of atoms, whose strength goes by their elements and their numbers of neighbours. It is used with Becke–Johnson damping and without its three-body term. D4 has one, but its pair terms differ too, since they depend on charges and have other fitted numbers. In the binding between layers, chains or molecules, that difference outweighed the triples in about half of 38 crystals that we compared. For some elements the pairs' strength can change abruptly with the number of neighbours, which put steps of up to 75 meV per atom in the energies of their measured crystals as we scaled the cells. Such steps turned up with Cr, Mn, Fe, Co, Ni, Ge, Mo, Tc, Ru, Pd, In, Sn, W, Re, Tl and Pb, though seldom with some of them."}, "structure": {"cell": {"a": 3.4}, "sites": [["Y", "1a", 0, 0, 0], ["Ir", "1b", 0.5, 0.5, 0.5]], "relaxed_in": "r²SCAN+D3", "starting_structure": "a measured one from the Crystallography Open Database", "before_relaxation": {"space_group": "Pm-3m", "cell": {"a": 3.4}, "sites": [["Y", "1a", 0, 0, 0], ["Ir", "1b", 0.5, 0.5, 0.5]]}}, "values": {"volume_Å3_per_atom": 19.66, "density_g_per_cm3": 11.87, "formation_energy_eV_per_atom": -0.867, "band_gap_eV": 0.0, "magnetic_order": "antiferromagnetic", "net_spin_moment_μB_per_formula_unit": 0.0, "largest_atomic_spin_moment_μB": 0.2}, "measured": ["Measured at an unlisted temperature: a = 3.400 Å (Zeitschrift für Metallkunde 80, 192, 1989; COD 1523282). The relaxed volume is the same."], "notes_on_the_results": {"notes": ["Relaxed YIr: space group Pm-3m, 2 atoms in the primitive cell, 19.66 Å³ per atom, 11.87 g/cm³", "Neighbours: Y has 8 Ir at 2.94 Å and 6 Y at 3.40 Å. Ir has 8 Y at 2.94 Å and 6 Ir at 3.40 Å.", "Formation energy: −0.867 eV per atom, from hcp Y (space group P6_3/mmc, ferromagnetic in r²SCAN+D3, unlike the real metal; the moments lower it by about 40 meV per atom) and fcc Ir (space group Fm-3m).", "Magnetism: undecided, since the lowest states are too close to rank with confidence. The results here are for one of them, which is antiferromagnetic, with no net moment. Spins are opposed in 1/3 of the Ir–Ir pairs at 3.40 Å and in 2/3 at 4.81 Å. The spins form alternating (100) layers, 3.4 Å apart. The moments within atomic spheres, whose radii are about 0.4 of each atom's shortest bond and so grow with it, are Ir ±0.20 μB. DFT often gives a metal weak moments that the real one lacks, so these may not be real.", "This is the lowest state found from six collinear starts. On the structure relaxed from parallel spins, rougher runs with fewer k-points give the states these energies in meV per Ir, by the share of Ir–Ir pairs that are opposed: parallel, 0; this order (1/3 at 3.40 Å), +2.3; no moments, +9.6. With each relaxed and with the full k-points, this state lies 2.9 meV per Ir below parallel spins.", "This order strains the crystal by up to 1.0%, which is averaged out in the structure above.", "Band gap (r²SCAN+D3): none, as the valence and conduction bands overlap, by at least 0.43 eV. The density of states at the Fermi level, averaged over about 0.1 eV, is 0.26 per eV per atom."]}, "run_times": {"this_calculation": ["r²SCAN+D3 single point, 9 runs: from 5 s (2 atoms, 256 k-points, spin-polarised) to 18 s (8 atoms, 432 k-points, spin-polarised, light settings) on 4 vCPUs (Intel Xeon), summing to 89 s.", "r²SCAN+D3 relaxation, 3 runs (2 atoms, spin-polarised): from 12 s (2,916 k-points, 4 steps) to 19 s (5,488 k-points, 4 steps) on 4 vCPUs (Intel Xeon), summing to 44 s.", "r²SCAN+D3 relaxation (4 atoms, 2,744 k-points, spin-polarised, 5 steps): 15 s on 16 vCPUs (AMD EPYC).", "r²SCAN+D3 single point (4 atoms, 686 k-points, spin-polarised, light settings): 15 s on 4 vCPUs (Intel Xeon).", "r²SCAN+D3 relaxation (4 atoms, 486 k-points, spin-polarised, 5 steps): 28 s on 4 vCPUs (Intel Xeon).", "r²SCAN+D3 single point with band energies, 2 runs (4 atoms, 2,744 k-points, spin-polarised): 14 s (bands at 256 k-points) and 16 s (bands at 813 k-points) on 16 vCPUs (AMD EPYC).", "r²SCAN+D3 single point with band energies, 2 runs (4 atoms, 2,744 k-points, spin-polarised): 35 s (bands at 44 k-points) and 38 s (bands at 61 k-points) on 4 vCPUs (Intel Xeon).", "s-dftd3, D3 dispersion energies at several volumes (2 atoms): 1 s on 4 vCPUs (AMD EPYC).", "Together these used 29 vCPU-minutes."]}}